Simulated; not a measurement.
{"formula": "LaZnGe", "space_group": "P6_3/mmc", "property": "electric field gradients and quadrupole couplings", "method": {"name": "r²SCAN", "program": "dft", "known_error": "In our tests on 74 crystals, 83 quadrupole couplings of various elements lay typically 10% from the measured ones, and within 25% four times in five, though small ones can be far off."}, "notes": ["The gradients are for atoms at rest. Vzz is the tensor's principal value of largest size. A coupling is the size of eQVzz/h, for the isotope's tabulated quadrupole moment Q (Stone, IAEA, INDC(NDS)-0833, 2021). A site's number counts its element's sites in the structure's order."], "caution": "Some of these results are doubtful; see the notes after them.", "values": {"sites": {"La1": {"Vzz_1e21_V_per_m2": 0.84, "asymmetry": 0.0, "Vzz_axis": "along c", "isotope": "139La", "quadrupole_coupling_size_MHz": 4.17, "highest_NQR_line_MHz": 0.894}, "La2": {"Vzz_1e21_V_per_m2": 5.61, "asymmetry": 0.0, "Vzz_axis": "along c", "isotope": "139La", "quadrupole_coupling_size_MHz": 27.9, "highest_NQR_line_MHz": 5.98}, "Zn": {"Vzz_1e21_V_per_m2": 2.77, "asymmetry": 0.0, "isotope": "67Zn", "quadrupole_coupling_size_MHz": 8.18, "highest_NQR_line_MHz": 2.45}, "Ge": {"Vzz_1e21_V_per_m2": -4.15, "asymmetry": 0.0, "isotope": "73Ge", "quadrupole_coupling_size_MHz": 19.7, "highest_NQR_line_MHz": 3.28}}}, "structure": {"cell": {"a": 4.312, "c": 17.263}, "sites": [["La", "2a", 0, 0, 0], ["La", "2b", 0, 0, 0.25], ["Zn", "4f", "1/3", "2/3", 0.1412], ["Ge", "4f", "1/3", "2/3", 0.6164]], "relaxed_in": "r²SCAN", "starting_structure": "a calculated one from the Alexandria database"}, "ground_state": {"method": "r²SCAN", "program": "dft", "energy_above_hull_meV_per_atom": 0, "magnetic_order": "none"}, "notes_on_the_results": {"notes": ["At La1, a coarser mesh of k-points changes the gradient by 6%.", "At Zn and Ge, a coarser mesh of k-points may change the gradient by up to a quarter, or by 0.04 × 10²¹ V/m² where it is small."]}, "run_times": {"this_property": ["r²SCAN single point with electric field gradients (12 atoms, 900 k-points): 11 s on 16 vCPUs (AMD EPYC).", "r²SCAN single point with electric field gradients (12 atoms, 432 k-points): 25 s on 4 vCPUs (AMD EPYC).", "Together these used 4.6 vCPU-minutes."]}}